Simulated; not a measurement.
{"what": "the P 2p XPS line, atom by atom", "series": ["the P 2p line in this stack, by the atom's bonds and depth, with typical atoms of the commonest and the most unlike bondings", "the P 2p line of P in each bonding at an interface, from that of the GaP there, by the stack"], "stack": "GaP on Si(001)", "model": "The clean cell has 192 atoms and is 10.9 × 10.9 Å in the plane. It repeats 16 Å of Si and 16 Å of GaP, with no vacuum. The cell is a coherent (001) superlattice of 16 Å of Si and 16 Å of GaP, with Si's r²SCAN lattice constant in the plane (a = 5.444 Å). The GaP is compressed by 0.1%. Each interface has a plane that is half Ga and half Si, whose Ga–Si and Si–P bonds balance, so that it has no charge. In r²SCAN a filled band of the interfaces reaches 0.06 eV into Si's gap. By symmetry it has no field, so any slope in its layers comes from the lone k-point. It was built from the ideal lattices, and r²SCAN relaxed its atoms and its period.", "method": "XPS binding energies by ΔSCF in VASP 6.6.1, with plane waves to 420 eV and PAW potentials, in the screened hybrid HSE06, the meta-GGA r²SCAN and the GGA PBEsol, each self-consistent. A binding energy is the total energy with one core electron taken from one atom, less the ground state's, with the atoms held. The valence electrons relax about the hole. The hole is spherical and has no spin, and the other core electrons are frozen, so there are no multiplets, spin–orbit splittings, satellites or widths. The structures were relaxed beforehand in our DFT code's HSE06. The runs have the one k-point (¼, ¼, ¼). The electron leaves the cell, and the hole's periodic images are removed by this study's own solution of Komsa and Pasquarello's model, with the layers' calculated optical permittivities. That leaves a lone hole at its nearest interface, with the thick layer on each side going on for ever, and with any layer of under 8.5 Å between them as it is. No layer has free carriers. The PAW files are Ga_d, P_GW and Si_GW. VASP's warning from BRMIX comes once, as a charged cell's run starts from neutral atoms' densities, and is harmless there. Where mixing didn't settle, a run went on by direct minimisation, and any error from FEXCP is that first try's.", "known_errors": "Against measurements, this study's HSE06 values (r²SCAN's at metals) were off on average by 0.32 eV (28.4%) in 55 shifts of atoms at interfaces or defects (with the right sign in 50 of the 51 of 0.3 eV or more), 0.33 eV (12.1%) in 16 shifts between layers (with the right sign in 16 of the 16 of 0.3 eV or more) and 0.42 eV (42% of a typical shift of 1 eV) in 38 lines counted from another element's or from a metal's Fermi level. Our marks are 25% with nine right signs in ten for each of the first two groups, and 0.5 eV for the third. By those, the first misses. Without GeO₂'s values, whose miss led us to change Ge's PAW file, the first group was 0.29 eV (26.6%) off, and the first misses. 49 more measured values have no calculated one. A measured peak's assignment to a bonding is itself often inferred, and some were measured on another shell, as Ga's and Ge's 3d. As a test of the frozen core, HSE06's shifts between gas molecules were set against all-electron ΔSCF in PySCF: P 2p was, on average over 2 shifts, 0.44 eV (8%) too large. In r²SCAN, a cell of twice the area moved six shifts in three clean stacks by up to 0.04 eV (4% of a shift of 1 eV), and a 4 × 4 mesh of k-points by up to 0.01. A shift between two layers includes this model's interface dipole. Its error can only be judged from the band offsets, which have the functional's own error too. In our DFT code's HSE06 its barrier for holes from Si into GaP, as a mean over its interfaces, is 0.30 eV (28%) under the median of 3 laboratories' measurements.", "conventions": "A shift is positive where the binding energy is higher, and counts from a layer's mean line in the clean stack: P 2p from that of the GaP. A mean line is that of the layer's regular inner atoms, with their mean initial state and the mean screening of up to three of them. A shift's initial-state part is that of the core's Kohn–Sham level in the ground state, and its final-state part is the rest, which comes from how the hole is screened. Each binding energy is calculated as a difference from the same line in a gas, and put on an absolute scale by the measured P 2p₃/₂ at 136.87 eV in PH₃ (as given in Perry, J. Am. Chem. Soc., 97, 4899, 1975, on an old scale that is probably about 0.2 eV low). A shift uses no measured value. The valence edge of Si is its bulk's, at the layer's middle in the clean stack, in each functional's own bands, and a crystal's includes spin–orbit coupling. Its distance from this cell's last filled level is our DFT code's, with r²SCAN's for PBEsol. A measurement from the Fermi level is higher by that level's height over the edge. An IAO charge is an atom's charge in our DFT code's intrinsic atomic orbitals, in HSE06, without the hole. Atoms keep their numbers in the clean stack. A depth counts from the plane that divides two layers, which an interface's own atoms can lie on either side of. Interface 1 is the (001) interface of Si under GaP. Interface 2 is the (001) interface of GaP under Si.", "mean_lines": [{"line": "P 2p", "layer": "GaP", "inner_atoms": 32, "of_which_a_hole_counts_in_the_mean": 1, "shift_eV": "the zero", "P 2p₃/₂ binding energy from the valence edge of Si, eV": {"HSE06": 128.61, "r²SCAN": 128.79, "PBEsol": 129.06}, "standard_deviation_of_their_initial_state_shifts_in_PBEsol_eV": 0.01, "slope_of_the_layer's_initial_state_shifts_along_z_in_PBEsol_eV_per_nm": 0.02, "part of the line that is screening by the other layers, in the continuum model, eV": -0.01}], "atoms_with_a_hole": [{"atom": "P143", "place": "6.8 Å into the GaP from interface 1", "bonds_angstrom": {"Ga135": 2.358, "Ga152": 2.362, "Ga145": 2.362, "Ga130": 2.365}, "iao_charge": -0.14, "P 2p shift, eV": {"HSE06": -0.01, "r²SCAN": 0.0, "PBEsol": 0.0}, "parts_of_PBEsol's_shift_eV": {"initial_state": 0.0, "final_state": 0.0}}, {"atom": "P188", "place": "1.3 Å into the GaP from interface 2", "bonds_angstrom": {"Si8": 2.301, "Ga180": 2.364, "Ga183": 2.364, "Ga3": 2.412}, "iao_charge": -0.11, "P 2p shift, eV": {"HSE06": 0.14, "r²SCAN": 0.14, "PBEsol": 0.13}, "parts_of_PBEsol's_shift_eV": {"initial_state": 0.14, "final_state": -0.01}}], "agreement_of_the_functionals_on_those_shifts": {"margin": 0.1, "all methods": {"on_each_atom's_sign": {"agree": 1, "disagree": 0, "too_close_to_tell": 1}, "on_each_pair's_order": {"agree": 1, "disagree": 0}}, "r²SCAN against HSE06": {"on_each_atom's_sign": {"agree": 1, "disagree": 0, "too_close_to_tell": 1}, "on_each_pair's_order": {"agree": 1, "disagree": 0}, "mean_difference": 0.005, "mean_absolute_difference_as_percent_of_the_mean_size": null, "mean_absolute_difference_in_changes_between_atoms_as_percent_of_their_mean_size": 6.7}, "PBEsol against HSE06": {"on_each_atom's_sign": {"agree": 1, "disagree": 0, "too_close_to_tell": 1}, "on_each_pair's_order": {"agree": 1, "disagree": 0}, "mean_difference": 0.0, "mean_absolute_difference_as_percent_of_the_mean_size": null, "mean_absolute_difference_in_changes_between_atoms_as_percent_of_their_mean_size": 13.3}}, "PBEsol's initial-state shifts of all the P atoms, with no hole": [{"layer": "GaP", "bonded_to": "four Ga", "atoms": 32, "mean_eV": 0.0, "range_eV": [-0.01, 0.01]}, {"layer": "GaP", "bonded_to": "three Ga and one Si", "atoms": 16, "mean_eV": 0.13, "range_eV": [0.12, 0.15]}], "median minutes for one hole on 32 CPUs, with each functional starting from the last one's orbitals": {"PBEsol": 3.6, "r²SCAN": 6.4, "HSE06": 27.4}, "run_times": ["single points of the ground state in VASP, in PBEsol, then r²SCAN, then HSE06 (192 atoms): 2,430 s on 32 vCPUs (AMD EPYC).", "single points with a core hole in VASP, in PBEsol, then r²SCAN, then HSE06, 2 runs (192 atoms): 2,139 to 2,353 s each on 32 vCPUs (AMD EPYC, Intel Xeon)."]}